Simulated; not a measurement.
{"step": "CoCp2* + H* → Co(Cp)* + CpH*", "abbreviations": {"CpH": "cyclopentadiene, C5H6", "Cp": "cyclopentadienyl, C5H5"}, "face": "CoAl(110)", "about": "Part of a network of reactions for the thermal atomic layer deposition of CoAl on itself. The slab was cut from the crystal at rev-vdW-DF2's lattice (a = 2.839 Å), and is 6.2 Å thick, with its lowest 50% of atoms held and Al and Co outermost. It's the face that NiAl and RhAl have lowest in rev-vdW-DF2, and its surface energy is 5% above that of CoAl's own lowest, (210), at the middle of the film's range of chemical potentials. In rev-vdW-DF2's tests of this slab with Cl, CO and an adatom, a finer k-mesh than the energies' moved an energy of adsorption by up to 0.02 eV (0.8%), a wider cell (where the site was the same) by 0.006 eV (0.3%), and more held layers by 0.04 eV (1.9%), where the percentages are of those energies' mean size. The clean slab has no moment in rev-vdW-DF2, but r²SCAN+rVV10 has a magnetic state that is 41 meV an atom lower, which isn't used.", "method": "Plane-wave PAW DFT in our DFT code. rev-vdW-DF2 made the structures and vibrations, from starts that learned potentials proposed, and r²SCAN+rVV10, optB88-vdW and RPBE are single points on those structures. optB88-vdW is close kin to rev-vdW-DF2, so their agreement shows little, and RPBE has no dispersion, so it binds large fragments too weakly. A star marks what is adsorbed. Each fragment is alone in its cell on a clean face, where a film that grows is crowded and rough. Energies are electronic, with no zero-point energy unless they say so. The slab is Al56Co56, with its lowest 56 atoms held, in a cell of 1.60 nm² by 25 Å, with a dipole correction. Its k-mesh is 2×2 shifted for structures and 2×2 shifted for energies, which are extrapolated from a Gaussian smearing of 0.2 eV. Each energy had a search for lower electronic states. rev-vdW-DF2's also tested for a magnet, and the other methods have spin only where it found one. Wavenumbers are with the slab held still, so by the reduced mass the stretch of a bond to one of its atoms is too low, by up to about half where that atom is much the lighter. Reactants and products are each at their lowest found, and apart, from runs that aren't among those timed here. For a metal complex that any cycle doses, a whole silane, H2, O2, O3 and N2O, that is only among the forms in which it lands from the gas. Atoms count as bonded within 1.22 times the sum of their covalent radii plus 0.1 Å, and hollows of different stacking aren't told apart.", "search": "The learned potential PET-MAD began 64 scans, and refined the lowest. Another learned potential climbed from 32 copies of the lowest tops. DFT tried 3 of the lowest paths, and a lower one may exist. Moves between sites and conformers are taken to be faster than the step. One calculator jumped between all these structures, which is the likely cause of any warning on its trajectory's energy.", "known_errors": ["Against 15 barriers of small molecules on Ru, Rh, Ir and NiAl, derived from measurements (three are those of functionals that match molecular beams, one of them RPBE), the mean absolute error was 0.41 eV (46% of the mean size) in rev-vdW-DF2, 0.50 (55%) in r²SCAN+rVV10, 0.35 (39%) in optB88-vdW and 0.16 (18%) in RPBE. On average rev-vdW-DF2 put the 7 from the gas 0.56 eV (77%) too low, the 5 splittings on the surface 0.29 eV (31%) too low and the 3 recombinations 0.28 eV (22%) too high. In rev-vdW-DF2, 29 differences between them of over 0.2 eV (0.87 on average) were 58% off, and 86% had the right sign. So rev-vdW-DF2 missed our pass mark (0.2 eV and 25%, with differences under 50% off and 85% right in sign). RPBE met it. Trends between faces are barely tested. No measured case had a halogen, a precursor or a large ligand, or was on Mo or a silicide.", "In all 26 whole reactions that were checked against tabulated enthalpies (of metal halides, carbonyls and RuO₄), all four methods put the way from the gaseous precursor to the film too far uphill, by a mean 1.6 to 1.9 eV a molecule (47% to 57% of the mean size). Their spread doesn't show this error, and how it's shared among the steps is unknown.", "A random 162 steps were searched again on PET-MAD alone, about three times as hard and from another seed. In rev-vdW-DF2 its top was over 0.1 eV lower (about 14% of a typical barrier) in 24, and that much higher in 11. Only 10 of the lower ones were converged saddles that lead to the products, and those were at most 0.5 eV lower.", "As a test of the program alone, VASP made r²SCAN+rVV10 single points on the same structures for 1099 steps of smaller fragments without spin. Its barriers differed from our DFT code's by a mean 0.004 eV (0.6% of their mean size), and by at most 0.03."], "outcome": "On the lowest proposed path DFT couldn't converge this step's saddle, so the barrier is only an estimate, which may be too high or too low. The top is no stationary point: DFT relaxed it with its reacting coordinates held where PET-MAD's path was highest, and with springs on any other bond within the adsorbate that was about to part. Its distances from the slab were held too, as a first relaxation slid away from that point or was otherwise unsound. ", "reaction_energy_eV": {"rev-vdW-DF2": -1.41, "r²SCAN+rVV10": -1.37, "optB88-vdW": -1.46, "RPBE": -1.3, "range": "0.16 eV, 12% of their mean size (0.09 eV without RPBE)", "signs": "agree"}, "in_rev-vdW-DF2": {"apart": {"CoCp2*": "C to 1 Co (×2); H to 1 Co (×2)", "H*": "H to 2 Co", "Co(Cp)*": "Co to 2 Al and 2 Co", "CpH*": "C to 1 Al and 1 Co (×2); C to 1 Co (×2)"}, "at_the_top": {"bonds_to_the_slab_Å": {"C2–Co(s)": [2.22, 2.35], "C2–Al(s)": [2.38], "C4–Co(s)": [1.95], "C6–Al(s)": [2.45], "C10–Co(s)": [2.06], "H22–Co(s)": [1.65, 1.66], "H22–Al(s)": [2.0]}, "own_bonds_Å": {"Co1–C4": 2.09, "C2–C4": 1.49, "Co1–H5": 1.7, "C4–H5": 1.17, "Co1–C6": 2.06, "C6–C8": 1.43, "C2–C10": 1.48, "C8–C10": 1.43, "Co1–C12": 2.08, "Co1–C14": 2.05, "C12–C14": 1.42, "Co1–C16": 2.04, "C14–C16": 1.44, "Co1–C18": 2.06, "C16–C18": 1.43, "Co1–C20": 2.06, "C12–C20": 1.44, "C18–C20": 1.43}, "bader_charge_e": -1.05, "bader_charges_e": {"Co1": 0.62, "C2": -0.36, "C4": -0.33, "C6": -0.32, "C8": -0.09, "C10": -0.11, "C12": -0.11, "C14": -0.1, "C16": -0.12, "C18": -0.11, "C20": -0.11}, "work_function_eV": {"clean": 5.01, "with_it": 4.25}, "d_band_centre_of_the_bonded_atoms_when_clean_eV": -0.72, "moment_of_the_cell_μB": 1.54, "largest_move_of_a_slab_atom_Å": 0.23, "wavenumbers_cm-1": "24i 34 46 53 62 76 107 129 188 237 318 343 368 373 436 448 547 555 568 616 688 714 760 775 779 788 795 799 808 818 850 866 875 885 908 980 983 996 1019 1035 1037 1057 1063 1102 1117 1185 1241 1250 1300 1317 1325 1335 1345 1357 1390 1407 2277 2942 2969 3073 3102 3121 3126 3135 3140 3151"}}, "notes": ["CoCp2* is taken as it lands from the gas, with no full bond from its Co to the slab. A form with one may be much lower, and may be the one in which it lands on another face.", "Whatever has over nine atoms other than H is in a wider cell than the rest. Each energy is taken against its own cell's clean slab."], "doubts": ["Some of these results are doubtful; see the notes after them."], "notes_on_the_results": {"doubts": ["CoCp2* had the program's warning on its electronic state: unconfirmed nonmagnetic state.", "Co(Cp)* has a moment, but r²SCAN+rVV10 would make the whole slab a magnet. So that method ran without spin, and its energy includes rev-vdW-DF2's change with spin, of -0.06 eV.", "Co(Cp)* has a moment in RPBE that differs from rev-vdW-DF2's by over 2 μB, so that energy may include the slab's own magnetism.", "The top has a moment, but r²SCAN+rVV10 would make the whole slab a magnet. So that method ran without spin, and its energy includes rev-vdW-DF2's change with spin, of -0.21 eV."]}, "run_times": ["a search for a fragment's poses with the learned potential PET-MAD (133 atoms): 1,696 s on 16 vCPUs (AMD EPYC).", "a search for a step's saddles with the learned potential PET-MAD (134 atoms): 8,854 s on 16 vCPUs (AMD EPYC).", "rev-vdW-DF2 search for a saddle and its ends in our DFT code, with the learned potential PET-MAD choosing the steps (134 atoms): 22,780 s on 16 vCPUs (AMD EPYC).", "rev-vdW-DF2 relaxation of a slab in our DFT code (112 atoms): 90 s on 16 vCPUs (AMD EPYC).", "rev-vdW-DF2 single point on a slab in our DFT code, with a search for lower electronic states, 4 runs (112 to 134 atoms): 39 to 1,144 s each on 16 vCPUs (AMD EPYC).", "r²SCAN+rVV10 single point on a slab in our DFT code, with a search for lower electronic states, 2 runs (112 to 134 atoms): 160 to 229 s each on 16 vCPUs (AMD EPYC).", "optB88-vdW single point on a slab in our DFT code, with a search for lower electronic states, 2 runs (112 to 134 atoms): 59 to 650 s each on 16 vCPUs (AMD EPYC).", "RPBE single point on a slab in our DFT code, with a search for lower electronic states, 2 runs (112 to 134 atoms): 37 to 1,098 s each on 16 vCPUs (AMD EPYC).", "searches for saddles and their ends with a learned potential, and not DFT (134 atoms): 35 s on one shared H100.", "rev-vdW-DF2 relaxation of a held top in our DFT code, with the learned potential PET-MAD choosing the steps (134 atoms): 434 s on 16 vCPUs (Intel Xeon).", "rev-vdW-DF2 force constants of an adsorbate by finite differences in our DFT code, 4 runs (134 atoms): 1,421 to 2,547 s each on 16 vCPUs (AMD EPYC, Intel Xeon)."]}